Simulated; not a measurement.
{"title": "AlBr₃ leaving (*Br)₂(*O)₃AlBr, on bare α-Al₂O₃(0001) (after 3 HBr)", "sort": "desorption of a product", "process": "chemical etching, by neutral molecules or atoms in a vacuum, with no ions, light or solvent", "equation": "(*Br)₂(*O)₃AlBr → the surface without it + AlBr₃(g)", "notation": "A star marks an atom that is bound to the rest of the solid, a dot a dangling bond, and (g) one molecule or atom in the gas.", "surface": "bare α-Al₂O₃(0001). The surface had already been through *Al + *O + HBr(g) → *Al–Br + *O–H. Then came *AlBr + *O + HBr(g) → *AlBr–Br + *O–H. Then came *AlBr₂ + *O + HBr(g) → *AlBr₂–Br + *O–H. Each earlier step gave the lowest such product that a search found, whatever its barrier. A freer search of one of those steps ended with another bond broken, and the search for this step didn't start from that form, whatever its energy.", "series": [{"series": "A surface atom desorbs with its end groups (the earlier steps: 3 × HBr on one cation; what leaves with it: Br₃)", "what_changes": "the surface and its site", "here": "bare α-Al₂O₃(0001); Al"}, {"series": "A surface atom desorbs with its end groups (the surface: bare α-Al₂O₃(0001); the earlier steps: 3 × HX on one Al; what leaves with it: X₃; the atom: Al)", "what_changes": "the halogen X", "here": "Br"}], "method": {"slab": "The slab was cut from the bulk crystal, with 4 Al–O₃–Al layers, of which the lowest is held. Its back is bare and relaxed. For this record DFT relaxed all but the 35 held atoms of the slab's 146 (Al₅₆H₃O₈₄Br₃), in a periodic cell of 12.58 by 12.58 Å at 120° (1.37 nm²) that is 22.5 Å high. The cell's sides and the held atoms' places were set beforehand, with our DFT code, another plane-wave PAW code.", "dft": "Plane-wave PAW DFT in VASP 6.6.1, with a cutoff of 500 eV, the Γ point alone, Gaussian smearing of 0.01 eV and a dipole correction. Each gas is one molecule in a box, at the same cutoff. The PAW datasets are VASP's Al, Br_GW, H_GW and O_GW_new, whose projectors are applied in real space on slabs. Structures were converged on r²SCAN+rVV10's own forces, to 0.03 eV/Å unless a doubt says otherwise, by our optimiser, in which a learned potential only chooses the next point. Each energy is then a single point from a fresh start, with its total moment held at a whole number. Where a closed shell on a slab had orbitals that polarise easily, or a narrow gap, a start with opposed moments was tried too, and a triplet if that won, if the gap was narrow or, in r²SCAN+rVV10, if one atom had filled and empty levels close together. A molecule with a small gap was tried at other total moments. Other methods began from r²SCAN+rVV10's moments, and on a slab kept an open shell's total. The lowest state is given, and that search can miss a lower one. The values in HSE06-D3(BJ), rev-vdW-DF2 and RPBE are such single points on r²SCAN+rVV10's structures, and not those methods' own minima or saddles. RPBE has no dispersion term, so can put a state that dispersion binds, as it does a large adsorbed molecule, far too high. Short launches in RPBE start each run, seed its spins, and print the charges of r²SCAN+rVV10's orbitals, which they then hold still. Their energies and forces, of which VASP can warn, aren't used. HSE06's exact exchange is on VASP's coarser grid (PRECFOCK = Fast), which by an estimate puts about 1% of such cases off by 0.02 to 0.05 eV, or over 10% of a small value.", "search": "Paths were searched with the potential PET-MAD (PET-MAD-S 1.6, learned from r²SCAN without spin), with D3(BJ) added. From 1 choice of reacting atoms it relaxed 101 poses with the bonds half made, tried to climb from 8 of them to saddles, and drove the bonds from 10 other starts, and found 15 paths, repeats included. 5 of the lowest paths were then tried in DFT. The record gives the lowest, preferring those without side reactions. Each saddle has a negative curvature in DFT, and was followed down on both sides. A lower path, or another reaction altogether, may exist. Beside those counts, a second search from 29 new starts, with another learned potential, offered DFT one further path. The lowest product was also sought by a second search, from new starts.", "zero_point_terms": "They are harmonic, from the vibrations of 17 atoms at and around the reacting bonds, with all the others held. DFT's are from central differences of 0.03 Å, which soften the turning of an X–H, so that a free H₂'s or HF's reads up to about 200i cm⁻¹. "}, "known_errors": ["This sort of step hasn't been checked against measurements. Where 17 saddles from the same search were set against experiments, mostly for small molecules on silicon and metals, r²SCAN+rVV10's energy from the gas was off by 0.38 eV on average (70% of their mean size), and too low in 16. These checks, and any counts of repeated searches, are from calculations in our DFT code, another code. The quickest 26 of 28 steps that were searched afresh in both codes had the same sort of outcome, though in one a search found only a part of the path. Their r²SCAN+rVV10 barriers and other energies differed by a mean 0.018 eV (under 2%), and by at most 0.05 eV but for two reaction energies (0.13 and 0.28 eV), whose searches probably found different products. The other 2 weren't compared.", "In a random 44 steps with a whole barrier, a harder search from another seed moved that by a mean 0.04 eV (3%), and lowered no highest saddle by over 0.05 eV, but in two it found only a barrier 0.3 or 0.5 eV (5 or 48%) higher. Of eight with a partial or stray path, it lowered one by 1.05 eV (75% of those barriers' mean). Of 11 with no barrier, it gave a saddle in one. ", "Energies are electronic ones, extrapolated to no smearing, with no zero-point, thermal or entropy terms and no spin–orbit coupling. They hold for this slab and coverage, and the slab's size wasn't varied for this case.", "A surface that earlier steps prepared may not be in its lowest form. "], "doubts": ["Some of these results are doubtful; see the notes after them."], "reacting_bonds": {"mechanism_searched": "The reacting Al atom and its Br₃ are drawn away from every atom that holds them. They may rest on others before they desorb.", "site_and_mechanism": "directly", "bonds_to_break": ["Al134–O118", "Al134–O125", "Al134–O132", "Br141–Al139", "Br143–Al138"]}, "outcome": "One saddle was found on the path. After that the atoms had to be dragged into the product's bonding, and fell out of it when they were let go, so the path's end is no minimum. The path's end lies 3.18 eV above the saddle, so the whole step needs more than its barrier. The step's largest rise is from the surface before the step to the products apart.", "values": [{"quantity": "barrier, for a part of the step", "definition": "The energy of the saddle less that of the surface before the step.", "eV": {"r²SCAN+rVV10": 2.41, "HSE06-D3(BJ)": 2.41, "rev-vdW-DF2": 2.26, "RPBE": 2.25}}, {"quantity": "largest rise", "definition": "Each method's own largest rise from one state to a later one, between the reactants and the products, among the states that it calculated. In r²SCAN+rVV10 it's from the surface before the step to the products apart.", "eV": {"r²SCAN+rVV10": 5.86, "HSE06-D3(BJ)": 6.11, "rev-vdW-DF2": 5.52, "RPBE": 4.17}}, {"quantity": "reaction energy", "definition": "The energy of the products apart less that of the surface before the step. It's negative where the step releases energy. The surface after is the lowest of 3 relaxed forms.", "eV": {"r²SCAN+rVV10": 5.86, "HSE06-D3(BJ)": 6.11, "rev-vdW-DF2": 5.52, "RPBE": 4.17}}], "notes": ["Where two minima follow each other on the path, the saddle between them wasn't located. They can differ in conformation or in bonding.", "A separate search over sites and conformers found no product of this equation alone that lies more than 0.05 eV below this path's.", "No rate is given, since the barrier or the vibrations that were calculated don't support one."], "states": {"about": "All of these are r²SCAN+rVV10's, unless a key names another method. An atom's number is its place in the cell, and a bonded neighbour is any atom within about 1.3 times the sum of the covalent radii, which at a saddle can be a mere contact. Energies count from the surface before the step, with any arriving gas far away. An imaginary wavenumber is from DFT's curvature along a direction that the optimiser's model gave, so its size is roughly a lower limit. A slab's gap and edges are those of the whole thin slab at its k-points, surface states and underside included, so they aren't the material's own. Where a molecule has no bound empty level, its LUMO is a state of its box. The dipole is the whole cell's, and is positive where its positive end is on top. Bader's charges are from VASP's smooth valence density, in basins that critic2 found, and in tests lay up to 0.23 e from those of our DFT code (about 6% of Si's, and 10% of H's). ", "in_order": [{"state": "the surface before the step", "is": "a minimum", "energy_eV": 0.0, "lengths_Å": {"Al134–O118": 1.88, "Al134–O125": 2.05, "Al134–O132": 1.78, "Br141–Al139": 2.31, "Br143–Al138": 2.35}, "bonded_neighbours_Å": {"O118": "Al139 1.82, Al107 1.85, Al134 1.88, Al104 2.06", "O125": "Al138 1.80, Al111 1.84, Al104 2.02, Al134 2.05", "O132": "Al106 1.76, Al134 1.78, Al104 1.91", "Al134": "O132 1.78, O118 1.88, O125 2.05, Br145 2.35, Br143 2.65, Br141 2.86", "Al138": "O129 1.72, O117 1.73, O125 1.80, Br143 2.35", "Al139": "O126 1.72, O130 1.72, O118 1.82, Br141 2.31", "Br141": "Al139 2.31, Al134 2.86", "Br143": "Al138 2.35, Al134 2.65"}, "bader_charges_e": {"O118": -1.69, "O125": -1.69, "O132": -1.64, "Al134": 2.42, "Al138": 2.45, "Al139": 2.45, "Br141": -0.79, "Br143": -0.79}, "gap_eV": {"r²SCAN+rVV10": 4.49, "HSE06-D3(BJ)": 5.06}, "band_edges_from_the_vacuum_eV": {"r²SCAN+rVV10": {"highest_filled": -6.96, "lowest_empty": -2.46}, "HSE06-D3(BJ)": {"highest_filled": -7.49, "lowest_empty": -2.43}}, "dipole_e_Å": -0.92}, {"state": "the path's start", "is": "a minimum", "energy_eV": 0.0, "lengths_Å": {"Al134–O118": 1.88, "Al134–O125": 2.06, "Al134–O132": 1.78, "Br141–Al139": 2.31, "Br143–Al138": 2.35}}, {"state": "the saddle", "is": "a saddle", "energy_eV": 2.41, "lengths_Å": {"Al134–O118": 2.73, "Al134–O125": 3.12, "Al134–O132": 1.76, "Br141–Al139": 3.32, "Br143–Al138": 4.18}, "bonded_neighbours_Å": {"O118": "Al139 1.70, Al107 1.80, Al104 1.89", "O125": "Al138 1.69, Al111 1.78, Al104 1.86", "O132": "Al134 1.76, Al106 1.79, Al104 1.94", "Al134": "O132 1.76, Br145 2.34, Br143 2.35, Br141 2.37", "Al138": "O125 1.69, O129 1.69, O117 1.70", "Al139": "O130 1.70, O126 1.70, O118 1.70", "Br141": "Al134 2.37", "Br143": "Al134 2.35"}, "bader_charges_e": {"O118": -1.66, "O125": -1.66, "O132": -1.65, "Al134": 2.37, "Al138": 2.45, "Al139": 2.45, "Br141": -0.78, "Br143": -0.76}, "gap_eV": {"r²SCAN+rVV10": 4.49, "HSE06-D3(BJ)": 5.09}, "dipole_e_Å": -1.02}, {"state": "intermediate 1", "is": "a minimum", "energy_eV": 1.51, "lengths_Å": {"Al134–O118": 3.06, "Al134–O125": 3.12, "Al134–O132": 1.74, "Br141–Al139": 4.97, "Br143–Al138": 4.83}, "other_bonds_since_the_reactants": "Al138–Br141 formed"}, {"state": "the path's end", "is": "no minimum, but the point to which the atoms were dragged", "energy_eV": 5.59, "lengths_Å": {"Al134–O118": 5.15, "Al134–O125": 5.0, "Al134–O132": 4.58, "Br141–Al139": 6.18, "Br143–Al138": 6.16}}, {"state": "the surface after the step", "is": "a minimum", "bonded_neighbours_Å": {"O118": "Al139 1.69, Al107 1.79, Al104 1.86", "O125": "Al138 1.69, Al111 1.81, Al104 1.89", "O132": "H146 0.99, Al106 1.77, Al104 1.89", "Al138": "O129 1.69, O117 1.69, O125 1.69", "Al139": "O126 1.69, O118 1.69, O130 1.69"}, "bader_charges_e": {"O118": -1.64, "O125": -1.64, "O132": -1.53, "Al138": 2.45, "Al139": 2.45}, "gap_eV": {"r²SCAN+rVV10": 4.16, "HSE06-D3(BJ)": 5.03}, "band_edges_from_the_vacuum_eV": {"r²SCAN+rVV10": {"highest_filled": -5.81, "lowest_empty": -1.65}, "HSE06-D3(BJ)": {"highest_filled": -6.59, "lowest_empty": -1.57}}, "dipole_e_Å": -0.3, "other_bonds_since_the_reactants": "O132–H146 formed, and O113–H146 parted"}, {"state": "the leaving gas", "is": "a molecule of AlBr₃", "bonded_neighbours_Å": {"Al134": "Br145 2.22, Br141 2.22, Br143 2.22", "Br141": "Al134 2.22", "Br143": "Al134 2.22"}, "bader_charges_e": {"Al134": 2.26, "Br141": -0.75, "Br143": -0.75}, "homo_lumo_gap_eV": {"r²SCAN+rVV10": 5.56, "HSE06-D3(BJ)": 6.13}}]}, "structures": {"about": "Positions in Å of the reacting groups and the atoms that hold them, with the vacuum along +z. The minima and saddles are r²SCAN+rVV10's. The slab is periodic in its plane, so two bonded atoms may be printed a cell apart.", "the path's start": "Al104 -1.78 2.05 11.28; Al106 -0.09 0.06 11.76; Al107 -0.91 4.63 11.76; Al111 -4.47 1.57 11.76; O117 -1.18 -1.09 12.54; O118 -2.05 3.51 12.70; O125 -2.92 1.17 12.68; O126 -3.87 5.75 12.60; O129 -3.96 -1.55 12.62; O130 -4.87 3.11 12.53; O132 -0.50 1.55 12.60; Al134 -1.57 2.14 13.89; Al138 -2.69 -0.54 13.18; Al139 -3.68 4.15 13.21; Br141 -3.51 3.56 15.43; Br143 -2.21 0.07 15.40; Br145 0.01 2.95 15.43; H146 1.51 2.30 12.67", "the saddle": "Al104 -1.80 2.09 11.44; Al106 -0.06 0.07 11.78; Al107 -0.88 4.63 11.74; Al111 -4.50 1.55 11.71; O117 -1.15 -1.09 12.62; O118 -2.00 3.54 12.63; O125 -2.97 1.10 12.49; O126 -3.85 5.72 12.63; O129 -4.00 -1.58 12.63; O130 -4.89 3.07 12.60; O132 -0.45 1.54 12.72; Al134 -0.67 1.96 14.42; Al138 -2.72 -0.51 12.92; Al139 -3.58 4.08 12.99; Br141 -2.84 1.89 15.37; Br143 0.47 0.22 15.52; Br145 0.20 3.85 15.48; H146 1.55 2.37 12.62", "the surface after the step": "Al104 -1.76 2.09 11.49; Al106 -0.05 0.00 11.71; Al107 -0.86 4.61 11.78; Al111 -4.49 1.55 11.75; O117 -1.13 -1.11 12.62; O118 -2.01 3.54 12.63; O125 -2.95 1.13 12.61; O126 -3.86 5.77 12.61; O129 -4.00 -1.59 12.62; O130 -4.91 3.07 12.62; O132 -0.35 1.51 12.60; Al138 -2.70 -0.53 12.79; Al139 -3.59 4.11 12.78; H146 0.55 1.90 12.64"}, "notes_on_the_results": {"doubts": ["By the surface after the step, O113–H146 parted too. The equation doesn't show that, and the energies include it."]}, "run_times": ["search for the lowest product with the learned potential PET-MAD and D3(BJ), 6 runs (142 to 146 atoms): 403 to 601 s each on 16 vCPUs (AMD EPYC, Intel Xeon).", "r²SCAN+rVV10 relaxation in VASP, with the learned potential PET-MAD choosing the steps, 4 runs (140 to 142 atoms): 272 to 1,020 s each on 16 vCPUs (AMD EPYC).", "r²SCAN+rVV10 single point in VASP, after a rough start in RPBE, 24 runs (140 to 146 atoms): 229 to 1,299 s each on 32 vCPUs (AMD EPYC, Intel Xeon).", "r²SCAN+rVV10 relaxation of a molecule in VASP, with the learned potential PET-MAD choosing the steps, 3 runs (2 to 4 atoms): 61 to 240 s each on 8 vCPUs (AMD EPYC, Intel Xeon).", "r²SCAN+rVV10 single point of a molecule in VASP, after a rough start in RPBE, 3 runs (2 to 4 atoms): 95 to 127 s each on 8 vCPUs (AMD EPYC, Intel Xeon).", "r²SCAN+rVV10 relaxation in VASP, with the learned potential PET-MAD choosing the steps, 15 runs (142 to 146 atoms): 293 to 1,440 s each on 32 vCPUs (AMD EPYC, Intel Xeon).", "relaxations with the learned potential PET-MAD and D3(BJ) (146 atoms): 419 s on 8 vCPUs (AMD EPYC).", "search for the step's paths with the learned potential PET-MAD and D3(BJ) (146 atoms): 4,092 s on 16 vCPUs (AMD EPYC).", "starts for a second search with the learned potential PET-MAD and D3(BJ) (146 atoms): 638 s on 8 vCPUs (AMD EPYC).", "searches for saddles and their ends with a learned potential, and not DFT (146 atoms): 110 s on one shared H100.", "single points on a second search's paths with the learned potential PET-MAD and D3(BJ) (146 atoms): 152 s on 4 vCPUs (AMD EPYC).", "r²SCAN+rVV10 search for saddles and their ends in VASP, with the learned potential PET-MAD choosing the steps (146 atoms): 11,325 s on 32 vCPUs (AMD EPYC).", "first guesses at the step's saddles with the learned potential PET-MAD and D3(BJ) (146 atoms): 562 s on 16 vCPUs (AMD EPYC).", "relaxations with a learned potential, and not DFT (142 atoms): 12 s on one shared H100.", "checks of the proposed structures with the learned potential PET-MAD and D3(BJ) (146 atoms): 56 s on 8 vCPUs (AMD EPYC).", "rev-vdW-DF2 single point of a molecule in VASP, after a rough start in RPBE (4 atoms): 52 s on 8 vCPUs (Intel Xeon).", "RPBE single point of a molecule in VASP, after a rough start in RPBE (4 atoms): 24 s on 8 vCPUs (AMD EPYC).", "HSE06-D3(BJ) single point of a molecule in VASP, after a rough start in RPBE (4 atoms): 39 s on 8 vCPUs (AMD EPYC).", "rev-vdW-DF2 single point in VASP, after a rough start in RPBE, 3 runs (142 to 146 atoms): 284 to 946 s each on 16 vCPUs (AMD EPYC).", "RPBE single point in VASP, after a rough start in RPBE, 3 runs (142 to 146 atoms): 200 to 311 s each on 16 vCPUs (AMD EPYC, Intel Xeon).", "HSE06-D3(BJ) single point in VASP, after a rough start in RPBE, 3 runs (142 to 146 atoms): 536 to 713 s each on 32 vCPUs (AMD EPYC).", "r²SCAN+rVV10 force constants by finite differences in VASP, 3 runs (142 to 146 atoms): 6,946 to 14,246 s each on 32 vCPUs (AMD EPYC, Intel Xeon).", "r²SCAN+rVV10 force constants by finite differences in VASP (4 atoms): 862 s on 8 vCPUs (AMD EPYC)."]}